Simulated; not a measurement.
{"formula": "La3Ni2Si4", "space_group": "C2/m", "property": "relaxed structure and formation energy", "method": {"name": "r²SCAN", "program": "dft", "known_error": "On alloys and other crystals with few anions or none in our tests, it missed measured formation enthalpies by 0.05 eV per atom and volumes by 1.5% on average. Its competing phases and elements may have used any of our builds. Put on one zero, their energies agreed within 0.13 meV per atom in nine of ten, but about one magnetic run in fifty ended in another state."}, "notes": ["A learned potential took the relaxation's first steps, and DFT finished it. No distortion of lower symmetry was looked for, except any that an order of spins or orbitals brings, so the crystal may be unstable against one.", "The hull is built from a list of measured and predicted phases of these elements, in the same method. Most of those were relaxed by a learned potential and then loosely by DFT, which in a few left the potential's cell as it was.", "In our tests the cohesive energies of 22 transition metals missed by 0.4 eV per atom on average, and a compound carries its elements' errors in proportion.", "The states at the Fermi level are averaged over about 0.1 eV.", "A label such as La1 counts that element's sites, in the structure's order.", "The formation energy is relative to double hcp La, ferromagnetic fcc Ni and diamond Si.", "Our list of phases has no other structure of this formula, so none was compared."], "structure": {"cell": {"a": 11.33, "b": 4.053, "c": 8.313, "beta": 97.15}, "sites": [["La", "2a", 0, 0, 0], ["La", "4i", 0.3365, 0, 0.3381], ["Ni", "4i", 0.3917, 0, 0.7223], ["Si", "4i", 0.0559, 0, 0.3811], ["Si", "4i", 0.28, 0, 0.9317]], "relaxed_in": "r²SCAN", "before_relaxation": {"source": "a calculated one from the Alexandria database", "space_group": "C2/m", "cell": {"a": 11.283, "b": 4.072, "c": 8.309, "beta": 97.8}, "sites": [["La", "2a", 0, 0, 0], ["La", "4i", 0.3355, 0, 0.3381], ["Ni", "4i", 0.3925, 0, 0.7226], ["Si", "4i", 0.0548, 0, 0.3818], ["Si", "4i", 0.2795, 0, 0.9326]]}}, "values": {"formation_energy_eV_per_atom": -0.819, "energy_above_hull_meV_per_atom": 18, "cohesive_energy_eV_per_atom": 5.24, "band_gap_eV": 0.0, "states_at_fermi_level_per_eV_per_atom": 0.58, "unenhanced_sommerfeld_coefficient_mJ_per_K2_per_mol_of_atoms": 1.36, "density_g_per_cm3": 5.67, "volume_Å3_per_atom": 21.04, "magnetic_order": "none", "dimensions_of_bonding": 3, "is_polar": false, "nearest_neighbours_Å": {"Ni–Si": 2.28, "La–Si": 3.15, "La–Ni": 3.18}, "neighbours": {"La1": "8 Si (2 at 3.15, 4 at 3.21 and 2 at 3.29 Å) and 4 Ni at 3.20 Å", "La2": "4 Ni (2 at 3.18 and 2 at 3.27 Å) and 8 Si at 3.18 to 3.36 Å", "Ni": "3 Si (1 at 2.28 and 2 at 2.31 Å) and 6 La (2 at 3.18, 2 at 3.20 and 2 at 3.27 Å)", "Si1": "2 Ni at 2.31 Å, 1 Si at 2.48 Å and 6 La at 3.15 to 3.24 Å", "Si2": "1 Ni at 2.28 Å, 2 Si at 2.46 Å and 6 La at 3.18 to 3.36 Å"}, "lowest_mixture_of_other_formulas": [{"formula": "La2NiSi3", "space_group": "P6/mmm", "share_of_atoms": 0.667, "formation_energy_eV_per_atom": -0.876, "structure_is_by_analogy": true}, {"formula": "LaNiSi", "space_group": "P2_13", "share_of_atoms": 0.333, "formation_energy_eV_per_atom": -0.76, "structure_is_from": "Alexandria"}], "energy_above_that_mixture_meV_per_atom": 18}, "notes_on_the_results": {"notes": ["The relaxed crystal is itself among the listed phases, one from Alexandria.", "No lower state came from starting with parallel or opposed spins."]}, "run_times": {"relaxation_and_ground_state": ["The learned potential PET-OMat, first guess at the structure, which DFT may not use (9 atoms): 8 s on 4 vCPUs (AMD EPYC).", "r²SCAN single point, 4 runs (9 atoms): from 12 s (200 k-points, light settings) to 15 s (240 k-points, light settings) on 4 vCPUs (AMD EPYC), summing to 56 s.", "r²SCAN single point, 9 runs: from 9 s (9 atoms, 480 k-points) to 24 s (18 atoms, 120 k-points, spin-polarised, light settings) on 16 vCPUs (AMD EPYC), summing to 2.0 min.", "r²SCAN relaxation (9 atoms, 225 k-points, 5 steps): 11 s on 16 vCPUs (AMD EPYC).", "r²SCAN single point with band energies (9 atoms, 240 k-points, bands at 347 k-points): 17 s on 16 vCPUs (AMD EPYC).", "Together these used 44 vCPU-minutes."]}}